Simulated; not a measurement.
{"formula": "Sc2TaRh5B2", "space_group": "P4/mbm", "property": "optical response and colour of a metal", "method": {"name": "r²SCAN", "program": "dft", "known_error": "In our tests on 21 metals, its reflectance near 633 nm missed the measured one by 4 percentage points in the median, but by 19 to 28 in copper, TiN and AuAl₂, and in an earlier test by 38 in VN."}, "notes": ["The spectrum is that of independent particles, without local fields or spin–orbit coupling. The free electrons' damping isn't calculated, but taken as 0.1 eV. The transitions between bands are smeared by 0.1 eV, and their lifetimes, which would smooth peaks and dips, are left out.", "A reflectance is a flat surface's at normal incidence, and the colour is that of its mirror reflection in daylight. They and ε are means over polarisations. The film is free-standing and has that mean ε, and the sunlight is AM1.5G. The sphere is far smaller than the wavelength, and a value for a range is a mean over photon energy.", "The lowest plasmon is taken as the first energy at which ε₁ rises through zero with an ε₂ under 2, or under 5 if that zero is sharp. The strongest peak of energy loss can lie far higher. Over 8 eV ε₁ often grazes zero, so the plasmon can be many eV wide, and another zero could have counted. Its energy hasn't been tested against measurement."], "caution": "Some of these results are doubtful; see the notes after them.", "values": {"unscreened_plasma_energy_of_free_electrons_eV": 3.96, "least_unscreened_plasma_energy_over_polarisations_eV": 1.85, "polarisation_of_plasmon_and_onset": "along c", "lowest_plasmon_eV": 15.46, "interband_onset_eV": null, "reflectance_percent": {"450 nm": 49, "550 nm": 47, "633 nm": 47, "650 nm": 47}, "permittivity_at_633_nm": {"ε1": 10, "ε2": 18}, "interband_ε2": {"0.5 eV": 39, "0.75 eV": 31, "1 eV": 27, "1.25 eV": 21, "1.5 eV": 16, "2 eV": 18, "3 eV": 19, "5 eV": 15}, "colour_CIELAB": {"L*": 74, "a*": 0, "b*": -1, "C*": 1}, "sunlight_absorbed_by_an_opaque_piece_percent": 46, "daylight_through_a_10_nm_film_percent": 24, "width_of_hyperbolic_range_eV": 0.0, "absorption_of_a_small_sphere_in_water_um2_per_um3": {"400 to 700 nm": 11, "700 to 1350 nm": 5.5}, "mean_interband_ε2_from_800_to_2500_nm": 26}, "structure": {"cell": {"a": 9.238, "c": 3.212}, "sites": [["Sc", "4g", 0.1741, 0.6741, 0], ["Ta", "2a", 0, 0, 0], ["Rh", "2c", 0, 0.5, 0.5], ["Rh", "8j", 0.0716, 0.2181, 0.5], ["B", "4g", 0.3799, 0.8799, 0]], "relaxed_in": "r²SCAN", "starting_structure": "a calculated one from the Alexandria database"}, "ground_state": {"method": "r²SCAN", "program": "dft", "energy_above_hull_meV_per_atom": 21, "magnetic_order": "none"}, "notes_on_the_results": {"notes": ["The free electrons' plasma energy is 3.96 eV (1.9 across c and 6.3 along c). The plasmon is given for light polarised along c, where the crystal conducts best. That polarisation's ε₁ first rises through zero at 1.74 eV, but with an ε₂ of 11 that is too damped to count as a plasmon. The lowest zero that is sharp, or has little loss, is the plasmon at 15.46 eV.", "Up to 8 eV, the mean ε₂ of the transitions between bands has a local peak of 20 at 2.6 eV. For light polarised along c, the ε₂ of the transitions between bands is already over 1 at 0.3 eV, the lowest energy that is looked at, so no onset is given. A clear window, in which it stays under 1 just above the plasmon, is looked for only where the plasmon lies under 5 eV.", "At 633 nm, depending on the polarisation, it reflects 48% across c and 44% along c, a contrast of 4 points.", "The absorption of a small sphere of it in water has no strong, clear peak between 0.5 and 5 eV, but rises to 37 μm² per μm³ by 5 eV. The sphere's plasmon needs ε₁ near −3.5 and a small ε₂.", "From 0.3 eV, the lowest energy that is looked at, to 1.74 eV, ε₁ is negative for one polarisation and positive for another, and that is the widest of several such stretches. But to count as hyperbolic it has to be larger in size than ε₂ in both, and no such range is 0.05 eV wide. Within that stretch it comes nearest at 1.56 eV, where ε is 13 + 19i across c and −7.1 + 9.8i along c.", "Its free electrons move almost only along one direction. Such a metal often opens a gap by a Peierls distortion, which needs a larger cell or less symmetry than the relaxation allows."]}, "run_times": {"this_property": ["r²SCAN single point with independent-particle optics (20 atoms, 224 k-points, 112-point k-mesh for the optics, 297 bands, k·p interpolation between the k-points): 3.0 min on 4 vCPUs (AMD EPYC)."]}}